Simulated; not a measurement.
{"formula": "Ca5Zn2Sb", "space_group": "I4/mcm", "property": "relaxed structure and formation energy", "method": {"name": "r²SCAN", "program": "dft", "known_error": "On alloys and other crystals with few anions or none in our tests, it missed measured formation enthalpies by 0.05 eV per atom and volumes by 1.5% on average. Its competing phases and elements may have used any of our builds. Put on one zero, their energies agreed within 0.13 meV per atom in nine of ten, but about one magnetic run in fifty ended in another state."}, "notes": ["A learned potential took the relaxation's first steps, and DFT finished it. No distortion of lower symmetry was looked for, except any that an order of spins or orbitals brings, so the crystal may be unstable against one.", "The values with spin–orbit coupling rest on a further run, with no atom moved and the spins started along c. All the others leave it out.", "The hull is built from a list of measured and predicted phases of these elements, in the same method. Most of those were relaxed by a learned potential and then loosely by DFT, which in a few left the potential's cell as it was.", "The states at the Fermi level are averaged over about 0.1 eV.", "A label such as Ca1 counts that element's sites, in the structure's order.", "The formation energy is relative to fcc Ca, hcp Zn and rhombohedral Sb.", "Our list of phases has no other structure of this formula, so none was compared."], "caution": "Some of these results are doubtful; see the notes after them.", "values": {"formation_energy_eV_per_atom": -0.502, "energy_above_hull_meV_per_atom": 24, "cohesive_energy_eV_per_atom": 2.49, "band_gap_eV": 0.0, "states_at_fermi_level_per_eV_per_atom": 0.66, "unenhanced_sommerfeld_coefficient_mJ_per_K2_per_mol_of_atoms": 1.56, "density_g_per_cm3": 3.2, "volume_Å3_per_atom": 29.39, "magnetic_order": "ferromagnetic", "kind_of_order_is_decided_in_this_method": false, "net_moment_μB_per_formula_unit": 1.57, "formation_energy_with_spin_orbit_eV_per_atom": -0.502, "band_gap_with_spin_orbit_eV": 0.0, "states_at_fermi_level_with_spin_orbit_per_eV_per_atom": 0.65, "dimensions_of_bonding": 3, "is_polar": false, "nearest_neighbours_Å": {"Zn–Zn": 2.55, "Ca–Zn": 3.15, "Ca–Sb": 3.34}, "neighbours": {"Ca1": "4 Zn at 3.19 Å, 8 Ca at 3.64 Å and 2 Sb at 3.74 Å", "Ca2": "3 Zn (2 at 3.15 and 1 at 3.22 Å), 2 Sb at 3.34 Å and 4 Ca (2 at 3.64, 1 at 3.65 and 1 at 3.85 Å)", "Zn": "1 Zn at 2.55 Å and 8 Ca (4 at 3.15, 2 at 3.19 and 2 at 3.22 Å)", "Sb": "10 Ca (8 at 3.34 and 2 at 3.74 Å)"}, "lowest_mixture_of_other_formulas": [{"formula": "Ca5Zn3", "space_group": "I4/mcm", "share_of_atoms": 0.5, "formation_energy_eV_per_atom": -0.191, "structure_is_from": "the Materials Project"}, {"formula": "Ca2Sb", "space_group": "I4/mmm", "share_of_atoms": 0.375, "formation_energy_eV_per_atom": -1.063, "structure_is_from": "the Materials Project"}, {"formula": "CaZn", "space_group": "Pnma", "share_of_atoms": 0.125, "formation_energy_eV_per_atom": -0.252, "structure_is_by_analogy": true}], "energy_above_that_mixture_meV_per_atom": 24}, "structure": {"cell": {"a": 7.927, "c": 14.968}, "sites": [["Ca", "4c", 0, 0, 0], ["Ca", "16l", 0.1716, 0.6716, 0.1433], ["Zn", "8h", 0.3864, 0.8864, 0], ["Sb", "4a", 0, 0, 0.25]], "relaxed_in": "r²SCAN", "before_relaxation": {"source": "a calculated one from the Alexandria database", "space_group": "I4/mcm", "cell": {"a": 8.039, "c": 14.72}, "sites": [["Ca", "4c", 0, 0, 0], ["Ca", "16l", 0.1706, 0.6706, 0.1433], ["Zn", "8h", 0.384, 0.884, 0], ["Sb", "4a", 0, 0, 0.25]]}}, "notes_on_the_results": {"notes": ["The relaxed crystal is itself among the listed phases, one from Alexandria.", "The magnetic order is undecided, since the lowest states are too close to rank with confidence. DFT often gives a metal weak moments that the real one lacks, so this one's may not be real."]}, "run_times": {"relaxation_and_ground_state": ["The learned potential PET-MAD, first guess at the structure, which DFT may not use (16 atoms): 16 s on 4 vCPUs (AMD EPYC).", "r²SCAN single point, 7 runs (16 atoms): from 9 s (75 k-points, light settings) to 69 s (75 k-points, spin-polarised, light settings) on 4 vCPUs, summing to 3.9 min.", "r²SCAN single point, 5 runs (16 atoms, spin-polarised): from 12 s (200 k-points) to 38 s (75 k-points, light settings) on 16 vCPUs (AMD EPYC), summing to 2.0 min.", "r²SCAN relaxation, 2 runs (16 atoms, 5×5×5 k-mesh): 16 s (5 steps) and 33 s (spin-polarised, 6 steps) on 16 vCPUs.", "r²SCAN single point with band energies (16 atoms, 200 k-points, bands at 61 k-points, spin-polarised): 41 s on 16 vCPUs (AMD EPYC).", "r²SCAN single point with density of states (16 atoms, 75 k-points, 600-point k-mesh for the density of states, spin-polarised): 36 s on 16 vCPUs (AMD EPYC).", "r²SCAN+SOC single point with density of states (16 atoms, 75 k-points, 600-point k-mesh for the density of states): 92 s on 16 vCPUs (AMD EPYC).", "Together these used 1.8 vCPU-hours."]}}